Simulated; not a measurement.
{"formula": "Ca2ZnGe", "space_group": "P2_1/m", "property": "orbital make-up of the electronic states", "method": {"name": "r²SCAN, with Löwdin's projections of the states", "program": "our DFT code", "known_error": "In our tests on 61 crystals, our DFT code and VASP agreed within 0.05 eV on a centre and 1 point on a share nine times in ten, but another choice of orbitals often changes a share by 10 to 60% of itself, and typically moves a centre by 0.1 eV, or by 0.3 for an early metal's d and 0.7 for a metal's p."}, "notes": ["Our DFT code projects the states on free atoms' orbitals, made orthogonal by Löwdin's method, and our own script averages over energy, so counts and shares are approximate.", "A shell's centre is the mean energy of the middle 80% of its filled states, over all its element's atoms, and its marks are the means around their 10% and 90% points. Its count includes its share of the bonds, so a formally empty shell has one too.", "In our tests against measurement (in arXiv:1505.05245 and arXiv:2007.11150), r²SCAN put the d states of Zn and Cd 1.6 to 3.2 eV too high.", "Energies are from the Fermi level, and states are counted down to −17 eV. A shell may have gaps between its marks, so its centre is a mean and needn't be a level. Weight in a distant band can pull a mark far out, and the centre too.", "Densities of states are of both spins, and are converged to about 5%, except beside narrow peaks and in dips. Those at the Fermi level are averaged over about 0.1 eV, so beside a steep edge they take in its tail.", "The rest of the states lies in shells that aren't named, such as most elements' outer s, or in no orbital, as between the atoms. Most metals' empty p shells aren't projected on, so their neighbours' counts and shares take in part of that weight.", "The empty d shell of Ca is projected on for the shares, and not for the counts.", "The d shell of Ca is wide enough to take in part of the neighbours' states, so its weight at the Fermi level can be too high."], "caution": "The crystal's structure or ground state is in some doubt; see the notes after the results.", "values": {"filled_shells": {"Zn 3d": {"electrons_per_atom": 10.0, "centre_eV": -7.35, "lower_mark_eV": -7.5, "upper_mark_eV": -7.2}, "Ge 4s": {"electrons_per_atom": 1.7, "centre_eV": -8.08, "lower_mark_eV": -9.0, "upper_mark_eV": -4.3}, "Ge 4p": {"electrons_per_atom": 4.4, "centre_eV": -1.75, "lower_mark_eV": -4.2, "upper_mark_eV": -0.6}}, "states_at_the_fermi_level_per_eV_per_atom": 0.066, "mean_states_per_eV_per_atom_in_ranges_from_the_fermi_level": {"−1.5 to 0 eV": 0.58, "−0.3 to 0 eV": 0.22, "0 to 0.3 eV": 0.056, "0 to 1.5 eV": 0.54}, "shares_at_the_fermi_level_percent": {"Ca 3d": 50, "Ge 4p": 29, "Ge 4s": 1, "the rest": 21}, "states_at_the_fermi_level_per_eV_per_atom_of_its_element": {"Ca 3d": 0.066, "Zn 3d": 0.001, "Ge 4s": 0.002, "Ge 4p": 0.076}}, "structure": {"cell": {"a": 6.08, "b": 4.31, "c": 8.097, "beta": 109.71}, "sites": [["Ca", "2e", 0.2055, 0.25, 0.4232], ["Ca", "2e", 0.2183, 0.25, 0.9322], ["Zn", "2e", 0.6294, 0.25, 0.7789], ["Ge", "2e", 0.6432, 0.25, 0.2872]], "relaxed_in": "r²SCAN", "starting_structure": "a calculated one from the Alexandria database"}, "ground_state": {"method": "r²SCAN", "program": "our DFT code", "energy_above_hull_meV_per_atom": 32, "magnetic_order": "none"}, "notes_on_the_results": {"notes": ["Within 1.5 eV of the Fermi level the density of states, per eV and atom and averaged over about 0.1 eV, is highest (0.92) at −1.05 eV. It stays above half of that from −1.88 to −0.43 eV, which reaches beyond those 1.5 eV. Within 1.5 eV of the Fermi level it is lowest (0.041) at +0.10 eV.", "The remaining notes are on the crystal's structure and ground state.", "The ground state's bands, in r²SCAN, touch or overlap only slightly, and that functional can close a real gap."]}, "run_times": {"this_property": ["Our DFT code, r²SCAN single point with density of states, 2 runs (8 atoms, 240 k-points, 1,620-point k-mesh for the density of states): 27 s each on 16 vCPUs (AMD EPYC).", "Of these, the runs added for the analysis of the shells (methods run: r²SCAN) used 7.2 vCPU-minutes.", "Of these, the runs added for the analysis of the Fermi level (methods run: r²SCAN) used 7.2 vCPU-minutes.", "A calculation may also rest on runs that weren't added for it."]}}